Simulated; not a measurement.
{"formula": "PbCdF4", "space_group": "P4/mmm", "property": "relaxed structure and formation energy", "method": {"name": "r²SCAN", "program": "dft", "known_error": "On oxides and halides in our tests, it missed measured formation enthalpies by 0.07 eV per atom and volumes by 1% on average. Its competing phases and elements may have used any of our builds. Put on one zero, their energies agreed within 0.13 meV per atom in nine of ten, but about one magnetic run in fifty ended in another state."}, "notes": ["The values with spin–orbit coupling rest on a further run, with no atom moved. All the others leave it out. In our tests on four compounds of Pb, formation energies lay 0.12 eV per atom below measured enthalpies on average without the coupling, and 0.03 below with it.", "The hull is built from a list of measured and predicted phases of these elements, in the same method. Most of those were relaxed by a learned potential and then loosely by DFT, which in a few left the potential's cell as it was.", "Without spin–orbit coupling, which lowers free atoms of Tl, Pb, Bi and Po, the cohesive energy is too high.", "The formation energy is relative to fcc Pb, hcp Cd and F₂ molecules.", "Our list of phases has no other structure of this formula, so none was compared.", "Without spin–orbit coupling, the gap in r²SCAN of a halide of Tl or Pb is typically about 10% too narrow.", "With spin–orbit coupling a gap in r²SCAN is usually too narrow, so it needn't be nearer the real one than the gap without."], "values": {"formation_energy_eV_per_atom": -2.505, "energy_above_hull_meV_per_atom": 21, "cohesive_energy_eV_per_atom": 3.74, "band_gap_eV": 3.6, "gap_is_direct": false, "least_direct_gap_eV": 4.24, "density_g_per_cm3": 7.3, "volume_Å3_per_atom": 15.0, "magnetic_order": "none", "formation_energy_with_spin_orbit_eV_per_atom": -2.439, "band_gap_with_spin_orbit_eV": 3.48, "least_direct_gap_with_spin_orbit_eV": 4.11, "dimensions_of_bonding": 3, "is_polar": false, "nearest_neighbours_Å": {"Cd–F": 2.38, "Pb–F": 2.52}, "neighbours": {"Pb": "8 F at 2.52 Å [PbF₈ cube]", "Cd": "8 F at 2.38 Å [CdF₈ cube]", "F": "2 Cd at 2.38 Å and 2 Pb at 2.52 Å"}, "shortest_distances_of_other_pairs_Å": {"Pb–Pb": 3.95, "Cd–Cd": 3.95}, "lowest_mixture_of_other_formulas": [{"formula": "CdF2", "space_group": "Fm-3m", "share_of_atoms": 0.5, "formation_energy_eV_per_atom": -2.495, "structure_is_from": "the Materials Project"}, {"formula": "PbF2", "space_group": "Fm-3m", "share_of_atoms": 0.5, "formation_energy_eV_per_atom": -2.557, "structure_is_from": "the Materials Project"}], "energy_above_that_mixture_meV_per_atom": 21}, "structure": {"cell": {"a": 3.954, "c": 5.757}, "sites": [["Pb", "1a", 0, 0, 0], ["Cd", "1d", 0.5, 0.5, 0.5], ["F", "4i", 0, 0.5, 0.2712]], "relaxed_in": "r²SCAN", "before_relaxation": {"source": "a calculated one, made by putting other elements into a structure from the Materials Project or the Crystallography Open Database and relaxing it with the learned potential PET-OMat", "space_group": "I4/mcm", "cell": {"a": 5.747, "c": 11.597}, "sites": [["Pb", "4a", 0, 0, 0.25], ["Cd", "4d", 0, 0.5, 0], ["F", "16l", 0.227, 0.727, 0.1176]]}}, "notes_on_the_results": {"notes": ["DFT reaches this structure both by itself and after a learned potential has taken the relaxation's first steps. No distortion of lower symmetry was looked for, except any that an order of spins or orbitals brings, so the crystal may be unstable against one.", "The crystal's relaxation began in space group I4/mcm with 12 atoms in the primitive cell, and ended within 0.03 Å of the higher symmetry of space group P4/mmm.", "Through its 8 F, Pb shares edges with 4 Pb and 8 Cd. Through its 8 F, Cd shares edges with 8 Pb and 4 Cd.", "The relaxed crystal is itself among the listed phases, one from Alexandria.", "No moments survive from a start with parallel spins.", "The band gap is indirect, from R to Z. The least direct gap lies at Z."]}, "run_times": {"relaxation_and_ground_state": ["r²SCAN single point, 4 runs: from 2 s (6 atoms, 64 k-points) to 5 s (12 atoms, 75 k-points, spin-polarised) on 4 vCPUs (AMD EPYC), summing to 16 s.", "r²SCAN relaxation, 4 runs: from 4 s (6 atoms, 96 k-points, 2 steps) to 20 s (12 atoms, 75 k-points, 6 steps) on 4 vCPUs, summing to 36 s.", "r²SCAN relaxation (12 atoms, 200 k-points, 2 steps): 7 s on 16 vCPUs (Intel Xeon).", "r²SCAN single point with band energies, 2 runs (6 atoms, 96 k-points): 7 s (bands at 8 k-points) and 8 s (bands at 73 k-points) on 4 vCPUs (Intel Xeon).", "r²SCAN+SOC single point with band energies (6 atoms, 64 k-points, bands at 12 k-points): 11 s on 4 vCPUs (Intel Xeon).", "r²SCAN+SOC single point with band energies (6 atoms, 64 k-points, with a search for the band edges over many further k-points): 5 s on 16 vCPUs (Intel Xeon).", "Together these used 8.4 vCPU-minutes."]}}